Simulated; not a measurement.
{"material": "amorphous SiO₂/largely crystalline HfO₂ with an oxide layer of 50% Al and 50% W", "family": "dipole layers between amorphous silica and largely crystalline hafnia", "design": {"dopant": "Al", "codopant": "W", "share": 50}, "added_cations_1e14_per_cm2": {"Al": 3.63, "W": 3.63}, "method": "Learned potentials made this structure. NEP89 quenched the two films, and PET-MAD relaxed them, and then, with every mass set to 25 u, melted the middle of the stack at 5000 K, held it at 3200 K for 4.5 ps, cooled it to 1400 K in 9 ps and then to 100 K, and relaxed it. r²SCAN at 500 eV (PAW, Γ point, dipole correction) then relaxed it for up to 12 steps, towards 0.12 eV/Å. Atoms tagged 0 stayed where the potentials put them, and those tagged 2 moved as one body. The undoped stacks' and crystalline oxides' values were calculated beforehand in the DFT code, with the same PAW files. A threshold shift is the vacuum step of a blank, which is the same stack with a layer of HfO₂, less this stack's.", "check_against_measurements": "This method missed its check: for six elements, differences between mean shifts were 0.32 V off, where 0.25 was allowed and predicting no change gives 0.44. That supports a large change's direction, and not its size. The other quantities are unchecked. Measured with Al alone, in other stacks: +40 mV for each 10¹⁴/cm² (Suarez-Segovia et al., IEEE Electron Device Letters), and +0.12 V for 0.56 nm of its oxide (Zheng et al., IEEE Transactions on Electron Devices, 2022). No measured shift was compared for W.", "limits": "There is no silicon channel, gate metal or fixed charge, and the layer was put at the interface by hand. The potentials have no explicit long-range electrostatics. PET-MAD's energies favour large dipoles more than r²SCAN's do, so it probably exaggerates differences between layers. The slab's free faces can set its gap. The melt's height is fixed by an assumed volume for each oxide, which the added thickness mostly repeats.", "note": "This is one small glass. Its step scatters from glass to glass by 0.6 to 1.2 V, depending on the layer, so only the mean of many is a prediction. A state's shares are as the DFT code divides it among the atoms, and another division would give other shares.", "zero_of_the_shifts": "The blank only adds HfO₂ to HfO₂, which should shift nothing, yet its vacuum step lies 0.26 ± 0.05 V from that of the stack with no layer, for an unknown cause. So the zero of these shifts is unsure by about that much, and those from the blank were mostly more negative than the measured ones.", "threshold_shift_of_all_cells_V": {"mean": 0.095, "standard_error": 0.073, "cells": 124, "mean_from_the_stack_with_no_layer": 0.362}, "r2SCAN": {"vacuum_step_hafnia_less_silica_eV": -1.819, "slab_gap_eV": 3.37, "highest_filled_state_shares": {"Si": 0.0, "O": 0.94, "Hf": 0.06, "Al": 0.0, "W": 0.0}, "lowest_empty_state_shares": {"Si": 0.0, "O": 0.39, "Hf": 0.1, "Al": 0.0, "W": 0.5}, "threshold_shift_V": 0.658, "largest_force_left_eV_per_angstrom": 0.078, "dopants": {"Al": {"effective_coordination_number": 3.91, "oxygen_bond_angstrom": 1.761, "share_of_its_oxygens_on_Si": 0.43, "share_of_its_oxygens_on_Hf": 0.43}, "W": {"effective_coordination_number": 4.09, "oxygen_bond_angstrom": 1.806, "share_of_its_oxygens_on_Si": 0.06, "share_of_its_oxygens_on_Hf": 0.65}}, "Si_O_Si_bridges": 44, "oxygens_on_one_Si": 8, "O_O_bonds": 0}, "structure_from_the_learned_potentials": {"cell_angstrom": [10.5, 10.5, 30.0], "elements": "Si Si O O Si O Si O Si Si O O O O O O Si O O Si O O Si O O O O O Si O O O O Si O O Si Si O O Si O Si Si O O Si Si O O O O O O Si O O O O O O O Si O O Si O Si Si O O Si O O O O O O Hf O Hf O O O Hf O O O O O O O Hf O O Hf O O O Hf O Hf Hf Hf Hf O Hf O Hf Hf O Hf O O O O O Hf O O Hf Hf O O Hf Hf O O O O O O O O O Hf Hf O O O Hf O Hf Hf O O O O O Al W O O W Al W O O O O O Al O O O O W O Al O", "tags": "01010000111000011101111001001111111001100001110001010110001110011110111022211112211121111122122211112122122121122121211221212111121112221121111211111111111111111111111111", "positions_angstrom": [[4.026, 0.804, 6.196], [1.006, 2.822, 13.357], [7.85, 9.579, 5.35], [8.072, 6.049, 9.797], [6.425, 9.243, 6.107], [7.815, 1.216, 8.564], [9.622, 6.257, 6.025], [5.628, 2.714, 8.843], [4.974, 8.126, 10.759], [2.634, 2.631, 10.691], [2.04, 5.652, 11.832], [0.784, 2.546, 5.505], [5.471, 4.987, 5.556], [0.204, 5.222, 5.324], [9.85, 6.064, 7.644], [6.053, 7.714, 9.632], [7.005, 2.198, 9.607], [1.826, 9.914, 9.556], [6.724, 6.075, 7.617], [6.611, 6.285, 9.194], [7.69, 6.895, 13.793], [3.466, 3.91, 10.187], [8.767, 4.76, 10.46], [9.876, 7.841, 5.678], [8.093, 5.905, 5.515], [3.678, 7.211, 10.461], [2.8, 4.302, 5.444], [1.184, 4.244, 7.518], [8.948, 6.584, 12.858], [6.669, 1.455, 11.029], [1.614, 6.207, 9.186], [2.028, 1.97, 9.356], [6.607, 5.825, 16.646], [4.694, 4.036, 9.138], [5.625, 5.159, 9.795], [3.598, 0.368, 7.729], [8.024, 10.09, 8.473], [2.17, 6.695, 10.633], [4.547, 9.688, 10.494], [4.524, 2.376, 6.04], [1.084, 0.961, 5.808], [5.212, 10.276, 5.723], [9.383, 9.387, 5.92], [8.886, 9.32, 11.388], [9.944, 2.39, 13.699], [3.753, 1.644, 11.287], [1.238, 4.073, 5.906], [2.177, 0.593, 8.518], [4.113, 4.438, 7.697], [5.149, 0.17, 12.791], [6.049, 7.687, 5.709], [5.574, 8.023, 12.226], [2.629, 0.649, 5.327], [8.246, 9.489, 9.924], [6.656, 0.679, 12.435], [6.734, 9.429, 7.71], [9.28, 9.691, 7.525], [1.032, 0.646, 7.396], [7.935, 3.424, 10.088], [10.22, 4.548, 9.776], [1.232, 7.934, 11.114], [10.432, 10.447, 5.226], [4.257, 4.004, 6.139], [7.806, 10.013, 12.41], [8.863, 5.115, 12.046], [1.329, 9.522, 11.052], [10.338, 10.084, 11.386], [0.467, 5.274, 8.538], [3.952, 0.104, 11.69], [9.013, 7.779, 11.746], [6.432, 9.164, 15.068], [6.55, 6.152, 6.022], [5.559, 9.721, 23.962], [8.025, 8.302, 22.619], [3.009, 9.845, 24.075], [5.929, 8.274, 18.405], [8.582, 7.688, 18.453], [0.455, 1.439, 18.977], [8.242, 3.07, 14.813], [0.032, 9.872, 24.118], [9.861, 1.298, 23.765], [3.108, 2.79, 20.497], [0.238, 8.213, 22.048], [0.462, 4.279, 19.094], [9.628, 4.636, 23.632], [0.12, 6.578, 20.083], [9.165, 2.782, 20.862], [5.089, 6.66, 14.458], [0.244, 1.008, 22.005], [0.355, 4.694, 22.013], [3.12, 6.502, 24.002], [8.049, 4.45, 22.448], [1.759, 2.831, 18.304], [0.624, 2.961, 23.911], [8.494, 6.328, 24.093], [6.78, 9.906, 22.392], [2.914, 1.166, 18.339], [10.354, 9.598, 19.474], [5.398, 4.816, 21.936], [7.166, 6.337, 18.492], [5.588, 1.246, 22.156], [4.583, 7.956, 20.012], [4.264, 8.184, 23.513], [1.954, 2.957, 22.386], [3.871, 0.792, 20.219], [2.776, 8.211, 22.099], [1.665, 9.908, 22.468], [6.77, 4.225, 14.07], [4.316, 0.998, 23.766], [9.425, 0.98, 20.167], [2.981, 6.486, 20.193], [9.686, 7.977, 23.67], [0.434, 6.388, 23.974], [5.562, 7.706, 21.82], [2.854, 4.75, 22.158], [6.247, 0.69, 16.584], [5.841, 1.688, 24.774], [4.185, 4.616, 20.149], [2.163, 10.165, 20.477], [8.711, 2.908, 24.474], [6.99, 6.276, 22.575], [9.335, 4.677, 20.303], [8.099, 0.818, 23.044], [8.131, 4.654, 18.777], [4.383, 4.885, 23.667], [1.559, 10.047, 18.509], [0.893, 0.045, 16.558], [5.398, 0.726, 18.734], [2.94, 4.521, 18.53], [3.54, 2.962, 23.836], [5.557, 3.314, 19.013], [8.019, 6.442, 20.732], [10.321, 6.537, 13.665], [5.612, 6.714, 23.949], [2.794, 1.093, 22.244], [1.747, 6.412, 22.404], [5.078, 9.618, 17.285], [4.981, 9.771, 20.981], [6.072, 4.241, 24.453], [3.485, 9.066, 16.053], [1.501, 6.03, 18.726], [3.832, 6.59, 17.005], [9.189, 8.161, 20.22], [6.901, 2.755, 23.534], [1.065, 2.924, 16.502], [1.644, 1.538, 14.165], [1.24, 5.841, 16.658], [1.294, 4.271, 14.102], [2.477, 10.042, 12.106], [7.214, 0.221, 15.183], [0.182, 0.709, 15.069], [9.366, 4.366, 15.6], [5.447, 6.085, 19.555], [2.591, 7.469, 16.221], [1.402, 5.961, 13.38], [6.495, 2.127, 18.012], [1.534, 8.022, 17.744], [8.838, 1.011, 15.593], [2.348, 6.942, 14.512], [6.992, 3.041, 16.508], [3.625, 9.29, 18.723], [6.258, 7.887, 13.81], [10.456, 9.799, 14.166], [8.103, 9.955, 20.677], [4.371, 4.199, 15.634], [7.057, 1.42, 13.838], [5.719, 5.172, 15.222], [1.486, 2.877, 11.823], [0.573, 4.451, 15.809], [8.012, 1.626, 18.728]]}, "structure_after_r2SCAN": {"cell_angstrom": [10.5, 10.5, 30.0], "elements": "Si Si O O Si O Si O Si Si O O O O O O Si O O Si O O Si O O O O O Si O O O O Si O O Si Si O O Si O Si Si O O Si Si O O O O O O Si O O O O O O O Si O O Si O Si Si O O Si O O O O O O Hf O Hf O O O Hf O O O O O O O Hf O O Hf O O O Hf O Hf Hf Hf Hf O Hf O Hf Hf O Hf O O O O O Hf O O Hf Hf O O Hf Hf O O O O O O O O O Hf Hf O O O Hf O Hf Hf O O O O O Al W O O W Al W O O O O O Al O O O O W O Al O", "tags": "01010000111000011101111001001111111001100001110001010110001110011110111022211112211121111122122211112122122121122121211221212111121112221121111211111111111111111111111111", "positions_angstrom": [[4.026, 0.804, 6.196], [1.15, 2.639, 13.364], [7.85, 9.579, 5.35], [8.104, 6.009, 9.789], [6.425, 9.243, 6.107], [7.815, 1.216, 8.564], [9.622, 6.257, 6.025], [5.628, 2.714, 8.843], [4.989, 8.045, 10.778], [2.701, 2.583, 10.668], [2.022, 5.569, 11.808], [0.784, 2.546, 5.505], [5.471, 4.987, 5.556], [0.204, 5.222, 5.324], [9.85, 6.064, 7.644], [6.093, 7.679, 9.665], [6.994, 2.172, 9.613], [1.841, 9.908, 9.557], [6.724, 6.075, 7.617], [6.644, 6.259, 9.194], [7.736, 6.74, 13.757], [3.501, 3.891, 10.2], [8.787, 4.706, 10.434], [9.876, 7.841, 5.678], [8.093, 5.905, 5.515], [3.705, 7.12, 10.473], [2.8, 4.302, 5.444], [1.184, 4.244, 7.518], [9.012, 6.479, 12.836], [6.707, 1.39, 11.033], [1.605, 6.208, 9.193], [2.042, 1.973, 9.341], [6.757, 5.476, 16.631], [4.707, 4.037, 9.131], [5.652, 5.14, 9.798], [3.598, 0.368, 7.729], [8.024, 10.09, 8.473], [2.183, 6.648, 10.644], [4.569, 9.602, 10.509], [4.524, 2.376, 6.04], [1.084, 0.961, 5.808], [5.212, 10.276, 5.723], [9.383, 9.387, 5.92], [8.916, 9.238, 11.361], [10.108, 2.168, 13.721], [3.838, 1.582, 11.202], [1.238, 4.073, 5.906], [2.177, 0.593, 8.518], [4.113, 4.438, 7.697], [5.174, 0.124, 12.791], [6.049, 7.687, 5.709], [5.564, 7.926, 12.257], [2.629, 0.649, 5.327], [8.265, 9.445, 9.908], [6.693, 0.587, 12.428], [6.734, 9.429, 7.71], [9.28, 9.691, 7.525], [1.032, 0.646, 7.396], [7.93, 3.386, 10.096], [10.236, 4.494, 9.749], [1.295, 7.91, 11.141], [10.432, 10.447, 5.226], [4.257, 4.004, 6.139], [7.82, 9.894, 12.394], [8.915, 5.03, 12.016], [1.358, 9.497, 11.05], [10.351, 10.028, 11.372], [0.467, 5.274, 8.538], [3.99, 0.056, 11.676], [9.077, 7.702, 11.748], [6.533, 8.949, 15.067], [6.55, 6.152, 6.022], [5.924, 9.327, 23.9], [8.39, 7.908, 22.557], [3.374, 9.45, 24.013], [6.179, 7.912, 18.363], [8.815, 7.354, 18.389], [0.782, 1.072, 18.952], [8.407, 2.846, 14.831], [0.397, 9.478, 24.056], [10.226, 0.904, 23.703], [3.39, 2.399, 20.439], [0.607, 7.792, 21.99], [0.791, 3.896, 19.058], [9.993, 4.241, 23.57], [0.375, 6.198, 19.97], [9.509, 2.402, 20.817], [5.177, 6.438, 14.455], [0.599, 0.619, 21.948], [0.707, 4.332, 21.944], [3.486, 6.108, 23.941], [8.414, 4.056, 22.386], [2.04, 2.46, 18.205], [0.99, 2.567, 23.85], [8.859, 5.933, 24.031], [7.146, 9.512, 22.33], [3.227, 0.806, 18.247], [10.654, 9.229, 19.428], [5.755, 4.416, 21.876], [7.442, 5.957, 18.453], [5.954, 0.851, 22.094], [4.86, 7.584, 19.977], [4.629, 7.79, 23.452], [2.319, 2.563, 22.324], [4.166, 0.403, 20.16], [3.142, 7.817, 22.037], [2.03, 9.513, 22.407], [6.964, 4.017, 14.07], [4.681, 0.604, 23.704], [9.751, 0.597, 20.132], [3.254, 6.095, 20.166], [10.051, 7.583, 23.608], [0.799, 5.993, 23.912], [5.919, 7.314, 21.751], [3.219, 4.355, 22.096], [6.462, 0.417, 16.573], [6.207, 1.294, 24.712], [4.485, 4.222, 20.098], [2.445, 9.799, 20.418], [9.076, 2.513, 24.412], [7.355, 5.882, 22.514], [9.645, 4.299, 20.238], [8.465, 0.423, 22.982], [8.443, 4.284, 18.711], [4.748, 4.491, 23.606], [1.844, 9.705, 18.443], [1.104, -0.223, 16.513], [5.73, 0.314, 18.749], [3.247, 4.124, 18.471], [3.905, 2.568, 23.775], [5.853, 2.906, 19.055], [8.311, 6.058, 20.656], [10.367, 6.394, 13.666], [5.978, 6.32, 23.888], [3.159, 0.699, 22.183], [2.112, 6.017, 22.343], [5.349, 9.286, 17.257], [5.227, 9.374, 20.975], [6.437, 3.846, 24.392], [3.696, 8.77, 16.061], [1.805, 5.647, 18.68], [4.009, 6.247, 16.982], [9.482, 7.788, 20.132], [7.266, 2.361, 23.472], [1.182, 2.61, 16.463], [1.832, 1.37, 14.15], [1.454, 5.515, 16.652], [1.397, 4.093, 14.108], [2.5, 10.042, 12.094], [7.377, -0.011, 15.124], [0.384, 0.488, 15.044], [9.513, 4.158, 15.611], [5.719, 5.703, 19.5], [2.795, 7.184, 16.2], [1.433, 5.79, 13.385], [6.798, 1.752, 18.019], [1.751, 7.696, 17.708], [9.021, 0.72, 15.527], [2.438, 6.728, 14.495], [7.257, 2.721, 16.553], [3.901, 8.929, 18.701], [6.296, 7.696, 13.798], [10.708, 9.608, 14.087], [8.397, 9.576, 20.611], [4.554, 3.883, 15.549], [7.147, 1.256, 13.856], [5.851, 4.937, 15.178], [1.576, 2.758, 11.828], [0.715, 4.171, 15.825], [8.33, 1.244, 18.702]]}, "run_times": ["melt and quench of 2 cells with the learned potential PET-MAD, 64 runs (170 atoms): 2,884 to 5,459 s each on 4 vCPUs (AMD EPYC).", "r²SCAN relaxation, 127 runs (170 atoms): 126 to 1,342 s each on 16 vCPUs (AMD EPYC, Intel Xeon).", "HSE06 single point, 4 runs (170 atoms): 478 to 1,537 s each on 16 vCPUs (AMD EPYC, Intel Xeon)."]}